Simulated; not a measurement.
{"formula": "RbNaBeCl4", "space_group": "P2_1/m", "property": "refractive index and optical absorption", "method": {"name": "r²SCAN+rVV10 by independent particles, moved to HSE06's gap, without excitons, local fields, phonons or spin–orbit coupling", "program": "dft", "known_error": "In our tests on 54 crystals with direct gaps over 1.2 eV, it missed the refractive index measured below the gap by 3% on average, while Abbe numbers were about a quarter too high, and absorption near the edge was often only half the measured."}, "notes": ["The onsets rest on HSE06's gap, which is too narrow in such halides, and leave out excitons, which lower a real edge and so take back part of that error. In our tests on five, that gap lay from 1.5 eV under the measured edge of absorption to 0.3 above it.", "The remaining notes are on the crystal's structure and ground state.", "The gap of a halide in r²SCAN+rVV10 is typically 25 to 35% too narrow, by our tests."], "structure": {"cell": {"a": 6.199, "b": 6.727, "c": 8.69, "beta": 109.93}, "sites": [["Rb", "2e", 0.2134, 0.25, 0.4246], ["Na", "2e", 0.2839, 0.25, 0.9559], ["Be", "2e", 0.6998, 0.25, 0.8144], ["Cl", "2e", 0.8829, 0.25, 0.6594], ["Cl", "2e", 0.9048, 0.25, 0.0492], ["Cl", "4f", 0.5092, 0.508, 0.2285]], "relaxed_in": "r²SCAN+rVV10", "starting_structure": "a calculated one from the Alexandria database"}, "values": {"refractive_index_at_long_wavelengths": 1.63, "electronic_permittivity": 2.65, "refractive_index_at_589_nm": 1.65, "birefringence_at_long_wavelengths": 0.009, "birefringence_at_589_nm": 0.009, "abbe_number": 54, "onset_of_direct_absorption_at_1_per_μm_eV": 6.98, "onset_above_band_gap_eV": 0.21, "onset_of_direct_absorption_at_10_per_μm_eV": 7.95, "direct_absorption_at_589_nm_per_μm": 0, "efficiency_of_an_ideal_solar_cell_0.5_μm_thick_by_direct_absorption_percent": 0.0}, "ground_state": {"method": "r²SCAN+rVV10", "program": "dft", "energy_above_hull_meV_per_atom": 5, "magnetic_order": "none"}, "notes_on_the_results": {"notes": ["Every transition is moved up by 0.70 eV, which makes the least direct gap 6.77 eV, as in HSE06. That is also its band gap.", "The transition across r²SCAN+rVV10's least direct gap, at Γ, is allowed: its Kane energy 2|p|²/m is 1.60 eV, as a mean over polarisations.", "Some polarisation reaches 1 per μm at 6.79 eV, and at 7.31 eV all of them do, a spread of 0.52 eV. The first polarisation lies along b and the last nearly perpendicular to the ab plane, 90° apart.", "Up to 14 eV, the mean ε₂, smoothed by 0.1 eV, has a peak of 4.6 at 11.1 eV."]}, "run_times": {"this_property": ["HSE06 single point with band energies (14 atoms, 20 k-points, bands at 6 k-points): 13 s on 16 vCPUs (Intel Xeon).", "r²SCAN+rVV10 single point with independent-particle optics (14 atoms, 60 k-points, 116 bands, k·p interpolation between the k-points): 96 s on 4 vCPUs (Intel Xeon).", "r²SCAN+rVV10 single point with independent-particle optics (14 atoms, 60 k-points, 1 k-point for the optics, 40 empty bands): 45 s on 4 vCPUs (Intel Xeon).", "Together these used 13 vCPU-minutes."]}}